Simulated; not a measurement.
{"subject": "A step of wet etching: the Zr–O bond of Zr(OH)₃–OZr(OH)₃, attacked in water by two HF, with 3 further water molecules", "context": "The cluster is a free molecule that stands for one site of ZrO₂, with no lattice to hold it. A metal starts with at most four neighbours here, fewer than it has in many solids, and so may react far more easily than its film. Its levels include its uptake of water, which is taken to be fast, so they aren't like for like with a nonmetal's. It can take up only the case's own few waters, which it shares with any second metal, so it may still have too few. The etchant is met in concentrated HF. Clusters and etchants are crossed systematically, so this needn't be a workable etch, and one step's rate isn't a film's etch rate.", "cluster_smiles": "[OH][Zr]([OH])([OH])[O:2][Zr:1]([OH])([OH])[OH]", "etchant_smiles": "[FH:3].F", "numbered_atoms": "1 is the centre, 2 leaves it, and 3 or an atom like it attacks. Protons on N, O, S and halogens are free to move, so the names are of the starting forms.", "total_charge": 0, "method": {"search": "A learned potential (OrbMol-v2), with a correction for the solvent that we fitted to DFT, searched at random for the complexes, intermediates and saddles, with protons passing directly or by way of the other molecules. It kept only paths on which the named etchant breaks the named bond, though a water may bind the centre too, and which leave the cluster's other bonds whole. So an attack by another of the molecules, on another bond or on a capping group may be faster. It also left out structures with a further bridge to a metal, which can be much lower. Most of that search ran on a quicker network that we taught to copy the potential, which then refined the lowest. A second search tried more of the waters on each metal, and other ways of sharing them and their protons, at the minima and saddles of the likelier paths, and a third did so again at those that then seemed to decide the barrier. DFT converged those that seemed clearly lower, and ωB97M-V chose among them. B3LYP-D4 binds each of a metal's ligands about 10 kJ/mol more weakly than ωB97M-V. That, and its liking for H₃O⁺, were then allowed for in choosing those forms, the paths and the side wells. All structures are closed shells, so no path by way of radicals, or of the solid's own electrons and holes, was searched.", "structures_and_vibrations": "B3LYP-D4 in PySCF, in a C-PCM continuum of water with SMD's radii (but at least 2 Å for metals), then converged the lowest candidates, followed each saddle downhill to both its ends by relaxations in short steps, and gave the vibrations, by differences of its forces. Its basis is def2-SVP on H to F, and def2-TZVP on heavier atoms without the main groups' f functions, with diffuse functions on N, chalcogens and halogens. Every structure, vibration and energy here is from DFT or beyond. ", "energies": "Final energies are single points by PySCF, in the def2-TZVPD basis with density fitting, in SMD's continuum of water at 25 °C, with SMD18's radii for Br and I and at least 2 Å for each metal. Elements past Kr have def2's scalar-relativistic core potentials, and there is no other relativity, no spin–orbit coupling and no counterpoise correction. The second continuum is C-PCM, with 1.2 times the van der Waals radii (1.32 Å for H, and at least 2.4 Å for metals) and no surface tensions. The values in a vacuum are on the same structures. There most ions with two or more negative charges don't bind their last electrons, which only the basis holds in. CCSD(T) is a composite estimate of its basis limit in a vacuum, with ωB97M-V's solvation energy added: Hartree–Fock in quadruple zeta, MP2's correlation extrapolated from triple and quadruple zeta (both by PySCF), and Psi4's DLPNO-CCSD(T) less its local MP2 in triple zeta, with its normal cut-offs, but for a tight one on pairs and looser ones on triples. The bases are jun-cc-pV(n+d)Z for H, B to F and Al to Cl, cc-pwCVnZ for the d block, and aug-cc-pwCVnZ less its highest diffuse shell for the heavier p block, with core potentials from Cu on. The d block's outer cores and the heavier p block's d shells are correlated, and other cores are frozen. On 14 small reactions of ours, the local approximation was 0.014 eV (0.6% of their mean size) from canonical CCSD(T) on average, and at most 0.04 eV (3%), and bound every complex a little too weakly.", "charges_and_bond_orders": "Charges, Wiberg's bond orders (both in intrinsic atomic orbitals) and frontier levels are ωB97M-V's in SMD. Atoms are numbered by their lines in that point's own structure, and angles are in degrees.", "free_energies": "A free energy adds to each method's energy the zero-point and thermal terms of a rigid rotor and harmonic oscillator, with Grimme's free-rotor entropy for soft modes, at 1 mol/L. Each state is the lowest arrangement that was found for it, with no symmetry number or entropy of conformers, so values are for one bond. Changes of conformer and of hydrogen bonds, the moves of protons away from an intermediate's centre or within the reactants' and products' complexes, and a metal's uptake of water are all taken to be fast.", "barriers_and_rates": "The barrier is the largest rise in free energy along the path, from the separate reactants, their complex, or any intermediate that is reached before that rise's top. B3LYP-D4, with estimated thermal terms, judges which minima off the path are so reached. But where such a minimum seemed deep enough to raise the barrier, and its way in lay within about 30 kJ/mol of that top, ωB97M-V at 25 °C settles it for all methods. Every method's barrier is along the path that is lowest by ωB97M-V, which needn't be its own lowest. Rates are Eyring's, with no tunnelling or recrossing. The continuum is that of pure water at 25 °C at every temperature, which is a rough stand-in for a hot or concentrated bath, and its own entropy is counted in the energy. Bringing molecules together costs a gas's entropy here, so a barrier from the separate reactants probably grows too fast with temperature, by roughly 15 kJ/mol in 100 K, and these rates give no reliable activation energy."}, "known_errors": "These calculations missed their check against measurements, in every method. On 31 measured rates of molecules in water, ωB97M-V's barriers are 13 kJ/mol (17%) off on average, which is over a hundredfold in rate. It orders 49 of 53 clearly different pairs of molecules' rates rightly, but its differences are about as far off as the measured ones are large. Against 19 etch rates of Si, Ge and their compounds, each taken as one site's barrier, it's 27 kJ/mol (30%) off, and orders only 16 of 21 clear pairs rightly, so it doesn't predict selectivities. Its 22 activation energies are 30 kJ/mol (51%) too low on average. No molecule tested an oxidation, fluoride's attack on Si, or any bond of Si or Ge but Si–O, and nothing tested HfO₂, ZrO₂, a low-k film or any III–V compound but AlN. For metals, ωB97M-V's barriers are 15 kJ/mol (29%) too low on average for eight exchanges on dissolved Al and Ga. Against nine etch rates of metals' oxides they are 44 (54%) too low, and order only 8 of 14 clear pairs rightly. In our own tests, three new searches in place of the one, with an earlier and less thorough way of following them up, moved 102 barriers by 4 kJ/mol (6%) on average, 13 of them by over 10, and by at most 26. Converging and vibrating the structures again in a triple-zeta basis on every atom moved 21 smaller cases' barriers by 1.2 kJ/mol (1.4%) on average, and by at most 4. The forces leave out the grid's response. Adding it, on a finer grid, moved 34 structures' free energies by 0.3 kJ/mol on average (0.4% of a typical barrier), and by at most 3.", "separate_reactants": {"about": "The zero of every level is the cluster alone at 1 mol/L, and the etchant together with its waters at 1 mol/L, each in the continuum. That leaves out the coming together of HF and HF from a dilute bath, whose free energy is +4 kJ/mol by ωB97M-V at 1 mol/L, from three waters round each. Its metal has taken up no more water there, so the other levels include any that it then binds.", "cluster": {"centre": "Zr6", "centre's_charge": 1.84, "centre's_neighbours": [{"atoms": "Zr6–O5", "group": "O(Zr), which leaves", "length_ang": 1.965, "bond_order": 0.93, "charge": -0.84, "hydrogen_bonds_accepted": 0}, {"atoms": "Zr6–O7", "group": "OH", "length_ang": 2.01, "bond_order": 0.8, "charge": -0.86, "hydrogen_bonds_accepted": 1, "angle_from_the_leaving_atom": 103}, {"atoms": "Zr6–O8", "group": "OH", "length_ang": 1.994, "bond_order": 0.86, "charge": -0.87, "hydrogen_bonds_accepted": 0, "angle_from_the_leaving_atom": 111}, {"atoms": "Zr6–O9", "group": "OH", "length_ang": 1.986, "bond_order": 0.89, "charge": -0.86, "hydrogen_bonds_accepted": 0, "angle_from_the_leaving_atom": 114}], "highest_filled_eV": -10.892, "lowest_empty_eV": 0.507}, "etchant_with_its_waters": {"molecules": "2 HF + 3 H₂O", "highest_filled_eV": -11.835}}, "mechanism": "binding first: the metal takes a new group, beside its waters or in place of one, and the bond breaks afterwards", "lowest_path_found": [{"point": "the reactants' complex", "molecules": "Zr₂H₁₄O₁₀²⁺ + 2 F⁻", "free_energy_at_25_C_kJ_per_mol": {"ωB97M-V": -74.5, "PBE0-D3(BJ)": -54.6, "r²SCAN-D4": -73.1, "LC-ωPBE-D3(BJ)": -73.5, "ωB97M-V in C-PCM": -101.1}, "energy_without_thermal_terms_by_ωB97M-V_kJ_per_mol": -159.1, "centre": "Zr6", "centre's_charge": 1.79, "centre's_neighbours": [{"atoms": "Zr6–O5", "group": "O(Zr), which leaves", "length_ang": 2.003, "bond_order": 0.83, "charge": -0.82, "hydrogen_bonds_accepted": 0}, {"atoms": "Zr6–O7", "group": "OH", "length_ang": 1.997, "bond_order": 0.88, "charge": -0.85, "hydrogen_bonds_accepted": 0, "angle_from_the_leaving_atom": 132}, {"atoms": "Zr6–O8", "group": "OH", "length_ang": 2.03, "bond_order": 0.76, "charge": -0.86, "hydrogen_bonds_accepted": 1, "angle_from_the_leaving_atom": 107}, {"atoms": "Zr6–O9", "group": "OH", "length_ang": 2.06, "bond_order": 0.7, "charge": -0.84, "hydrogen_bonds_accepted": 1, "angle_from_the_leaving_atom": 88}, {"atoms": "Zr6–O12", "group": "OH₂", "length_ang": 2.281, "bond_order": 0.34, "charge": -0.74, "hydrogen_bonds_accepted": 0, "angle_from_the_leaving_atom": 82}]}, {"point": "saddle 1", "what": "Between the two ends of its descents, Zr6–F11 forms.", "unstable_mode_per_cm": "73i", "that_mode_mostly_changes": ["Zr6–F11"], "free_energy_at_25_C_kJ_per_mol": {"ωB97M-V": -66.6, "PBE0-D3(BJ)": -46.6, "r²SCAN-D4": -67.7, "LC-ωPBE-D3(BJ)": -64.2, "ωB97M-V in C-PCM": -100.5}, "energy_without_thermal_terms_by_ωB97M-V_kJ_per_mol": -145.0, "centre": "Zr6", "centre's_charge": 1.77, "centre's_neighbours": [{"atoms": "Zr6–O5", "group": "O(Zr), which leaves", "length_ang": 2.012, "bond_order": 0.78, "charge": -0.81, "hydrogen_bonds_accepted": 0}, {"atoms": "Zr6–O7", "group": "OH", "length_ang": 1.987, "bond_order": 0.9, "charge": -0.85, "hydrogen_bonds_accepted": 0, "angle_from_the_leaving_atom": 112}, {"atoms": "Zr6–O9", "group": "OH", "length_ang": 2.081, "bond_order": 0.65, "charge": -0.85, "hydrogen_bonds_accepted": 1, "angle_from_the_leaving_atom": 86}, {"atoms": "Zr6–F11", "group": "FH", "length_ang": 3.259, "bond_order": 0.04, "charge": -0.61, "hydrogen_bonds_accepted": 0, "angle_from_the_leaving_atom": 82}, {"atoms": "Zr6–O12", "group": "OH₂", "length_ang": 2.256, "bond_order": 0.36, "charge": -0.74, "hydrogen_bonds_accepted": 0, "angle_from_the_leaving_atom": 81}, {"atoms": "Zr6–O13", "group": "OH", "length_ang": 2.02, "bond_order": 0.81, "charge": -0.9, "hydrogen_bonds_accepted": 0, "angle_from_the_leaving_atom": 142}]}, {"point": "intermediate 1", "what": "an intermediate with the bond whole, and a new group other than water on the metal", "molecules": "Zr₂H₁₄O₁₀F⁺ + F⁻", "free_energy_at_25_C_kJ_per_mol": {"ωB97M-V": -144.2, "PBE0-D3(BJ)": -111.6, "r²SCAN-D4": -136.6, "LC-ωPBE-D3(BJ)": -138.6, "ωB97M-V in C-PCM": -184.3}, "energy_without_thermal_terms_by_ωB97M-V_kJ_per_mol": -220.9, "centre": "Zr6", "centre's_charge": 1.73, "centre's_neighbours": [{"atoms": "Zr6–O5", "group": "O(Zr), which leaves", "length_ang": 1.979, "bond_order": 0.89, "charge": -0.8, "hydrogen_bonds_accepted": 0}, {"atoms": "Zr6–O7", "group": "OH₂", "length_ang": 2.377, "bond_order": 0.26, "charge": -0.71, "hydrogen_bonds_accepted": 0, "angle_from_the_leaving_atom": 175}, {"atoms": "Zr6–O8", "group": "OH", "length_ang": 2.02, "bond_order": 0.82, "charge": -0.88, "hydrogen_bonds_accepted": 0, "angle_from_the_leaving_atom": 103}, {"atoms": "Zr6–O9", "group": "OH", "length_ang": 2.08, "bond_order": 0.64, "charge": -0.85, "hydrogen_bonds_accepted": 1, "angle_from_the_leaving_atom": 96}, {"atoms": "Zr6–F10", "group": "F", "length_ang": 2.008, "bond_order": 0.65, "charge": -0.6, "hydrogen_bonds_accepted": 0, "angle_from_the_leaving_atom": 97}, {"atoms": "Zr6–O12", "group": "OH₂", "length_ang": 2.273, "bond_order": 0.34, "charge": -0.75, "hydrogen_bonds_accepted": 0, "angle_from_the_leaving_atom": 93}]}, {"point": "saddle 2", "what": "Between the two ends of its descents, H21 moves from F10 to O5.", "unstable_mode_per_cm": "39, which isn't imaginary", "that_mode_mostly_changes": ["F10–H21", "O5–H21"], "free_energy_at_25_C_kJ_per_mol": {"ωB97M-V": -114.1, "PBE0-D3(BJ)": -80.4, "r²SCAN-D4": -105.1, "LC-ωPBE-D3(BJ)": -109.4, "ωB97M-V in C-PCM": -149.1}, "energy_without_thermal_terms_by_ωB97M-V_kJ_per_mol": -191.7, "centre": "Zr6", "centre's_charge": 1.78, "centre's_neighbours": [{"atoms": "Zr6–O5", "group": "OH(Zr), which leaves", "length_ang": 2.043, "bond_order": 0.7, "charge": -0.82, "hydrogen_bonds_accepted": 0}, {"atoms": "Zr6–O7", "group": "OH₂", "length_ang": 2.331, "bond_order": 0.29, "charge": -0.74, "hydrogen_bonds_accepted": 0, "angle_from_the_leaving_atom": 86}, {"atoms": "Zr6–O8", "group": "OH", "length_ang": 2.041, "bond_order": 0.72, "charge": -0.84, "hydrogen_bonds_accepted": 1, "angle_from_the_leaving_atom": 97}, {"atoms": "Zr6–O9", "group": "OH₂", "length_ang": 2.342, "bond_order": 0.28, "charge": -0.7, "hydrogen_bonds_accepted": 0, "angle_from_the_leaving_atom": 167}, {"atoms": "Zr6–F11", "group": "F", "length_ang": 2.003, "bond_order": 0.66, "charge": -0.59, "hydrogen_bonds_accepted": 0, "angle_from_the_leaving_atom": 102}, {"atoms": "Zr6–O12", "group": "OH", "length_ang": 2.002, "bond_order": 0.86, "charge": -0.86, "hydrogen_bonds_accepted": 0, "angle_from_the_leaving_atom": 99}], "other_changing_bonds": [{"atoms": "O5–H21", "length_ang": 1.102, "bond_order": 0.53}, {"atoms": "F10–H21", "length_ang": 1.288, "bond_order": 0.29}]}, {"point": "intermediate 2", "what": "an intermediate with the bond whole, and a new group other than water on the metal", "molecules": "Zr₂H₁₄O₁₀F⁺ + F⁻", "free_energy_at_25_C_kJ_per_mol": {"ωB97M-V": -139.4, "PBE0-D3(BJ)": -105.7, "r²SCAN-D4": -129.4, "LC-ωPBE-D3(BJ)": -136.8, "ωB97M-V in C-PCM": -181.0}, "energy_without_thermal_terms_by_ωB97M-V_kJ_per_mol": -219.7, "centre": "Zr6", "centre's_charge": 1.78, "centre's_neighbours": [{"atoms": "Zr6–O5", "group": "OH(Zr), which leaves", "length_ang": 2.194, "bond_order": 0.42, "charge": -0.82, "hydrogen_bonds_accepted": 0}, {"atoms": "Zr6–O7", "group": "OH", "length_ang": 2.009, "bond_order": 0.86, "charge": -0.86, "hydrogen_bonds_accepted": 0, "angle_from_the_leaving_atom": 168}, {"atoms": "Zr6–O8", "group": "OH", "length_ang": 2.092, "bond_order": 0.62, "charge": -0.87, "hydrogen_bonds_accepted": 1, "angle_from_the_leaving_atom": 92}, {"atoms": "Zr6–O9", "group": "OH", "length_ang": 2.057, "bond_order": 0.7, "charge": -0.83, "hydrogen_bonds_accepted": 1, "angle_from_the_leaving_atom": 85}, {"atoms": "Zr6–F11", "group": "F", "length_ang": 2.029, "bond_order": 0.61, "charge": -0.62, "hydrogen_bonds_accepted": 0, "angle_from_the_leaving_atom": 83}, {"atoms": "Zr6–O12", "group": "OH₂", "length_ang": 2.298, "bond_order": 0.33, "charge": -0.74, "hydrogen_bonds_accepted": 0, "angle_from_the_leaving_atom": 79}]}, {"point": "saddle 3", "what": "Between the two ends of its descents, Zr6–F10 forms.", "unstable_mode_per_cm": "109i", "that_mode_mostly_changes": ["Zr6–F10"], "free_energy_at_25_C_kJ_per_mol": {"ωB97M-V": -107.0, "PBE0-D3(BJ)": -66.5, "r²SCAN-D4": -94.7, "LC-ωPBE-D3(BJ)": -98.3, "ωB97M-V in C-PCM": -141.9}, "energy_without_thermal_terms_by_ωB97M-V_kJ_per_mol": -197.3, "centre": "Zr6", "centre's_charge": 1.82, "centre's_neighbours": [{"atoms": "Zr6–O5", "group": "OH(Zr), which leaves", "length_ang": 2.136, "bond_order": 0.51, "charge": -0.82, "hydrogen_bonds_accepted": 0}, {"atoms": "Zr6–O7", "group": "OH₂", "length_ang": 2.349, "bond_order": 0.29, "charge": -0.73, "hydrogen_bonds_accepted": 0, "angle_from_the_leaving_atom": 74}, {"atoms": "Zr6–O8", "group": "OH", "length_ang": 2.001, "bond_order": 0.88, "charge": -0.87, "hydrogen_bonds_accepted": 0, "angle_from_the_leaving_atom": 112}, {"atoms": "Zr6–O9", "group": "OH", "length_ang": 2.029, "bond_order": 0.75, "charge": -0.83, "hydrogen_bonds_accepted": 1, "angle_from_the_leaving_atom": 102}, {"atoms": "Zr6–F10", "group": "F", "length_ang": 2.857, "bond_order": 0.11, "charge": -0.72, "hydrogen_bonds_accepted": 2, "angle_from_the_leaving_atom": 68}, {"atoms": "Zr6–F11", "group": "F", "length_ang": 1.996, "bond_order": 0.68, "charge": -0.58, "hydrogen_bonds_accepted": 0, "angle_from_the_leaving_atom": 145}, {"atoms": "Zr6–O12", "group": "OH₂", "length_ang": 2.375, "bond_order": 0.27, "charge": -0.71, "hydrogen_bonds_accepted": 0, "angle_from_the_leaving_atom": 76}]}, {"point": "intermediate 3", "what": "an intermediate with the bond whole, and a new group other than water on the metal", "molecules": "Zr₂H₁₂O₉F₂ + H₂O", "free_energy_at_25_C_kJ_per_mol": {"ωB97M-V": -184.7, "PBE0-D3(BJ)": -148.6, "r²SCAN-D4": -172.0, "LC-ωPBE-D3(BJ)": -179.9, "ωB97M-V in C-PCM": -231.8}, "energy_without_thermal_terms_by_ωB97M-V_kJ_per_mol": -268.5, "centre": "Zr6", "centre's_charge": 1.83, "centre's_neighbours": [{"atoms": "Zr6–O5", "group": "OH(Zr), which leaves", "length_ang": 2.169, "bond_order": 0.46, "charge": -0.82, "hydrogen_bonds_accepted": 0}, {"atoms": "Zr6–O7", "group": "OH", "length_ang": 2.033, "bond_order": 0.76, "charge": -0.84, "hydrogen_bonds_accepted": 1, "angle_from_the_leaving_atom": 85}, {"atoms": "Zr6–O8", "group": "OH₂", "length_ang": 2.314, "bond_order": 0.31, "charge": -0.73, "hydrogen_bonds_accepted": 0, "angle_from_the_leaving_atom": 83}, {"atoms": "Zr6–O9", "group": "OH", "length_ang": 2.069, "bond_order": 0.65, "charge": -0.86, "hydrogen_bonds_accepted": 1, "angle_from_the_leaving_atom": 91}, {"atoms": "Zr6–F10", "group": "F", "length_ang": 2.02, "bond_order": 0.62, "charge": -0.61, "hydrogen_bonds_accepted": 0, "angle_from_the_leaving_atom": 89}, {"atoms": "Zr6–F11", "group": "F", "length_ang": 2.004, "bond_order": 0.67, "charge": -0.59, "hydrogen_bonds_accepted": 0, "angle_from_the_leaving_atom": 177}]}, {"point": "saddle 4", "what": "Between the two ends of its descents, H21 moves from O12 to O5 and H25 moves from O4 to O12.", "unstable_mode_per_cm": "666i", "that_mode_mostly_changes": ["O5–H21", "O12–H21"], "free_energy_at_25_C_kJ_per_mol": {"ωB97M-V": -128.3, "PBE0-D3(BJ)": -100.4, "r²SCAN-D4": -129.0, "LC-ωPBE-D3(BJ)": -128.3, "ωB97M-V in C-PCM": -167.4}, "energy_without_thermal_terms_by_ωB97M-V_kJ_per_mol": -206.2, "centre": "Zr6", "centre's_charge": 1.8, "centre's_neighbours": [{"atoms": "Zr6–O5", "group": "OH(Zr), which leaves", "length_ang": 2.304, "bond_order": 0.31, "charge": -0.77, "hydrogen_bonds_accepted": 1}, {"atoms": "Zr6–O7", "group": "OH", "length_ang": 2.072, "bond_order": 0.65, "charge": -0.85, "hydrogen_bonds_accepted": 1, "angle_from_the_leaving_atom": 81}, {"atoms": "Zr6–O8", "group": "OH₂", "length_ang": 2.267, "bond_order": 0.34, "charge": -0.74, "hydrogen_bonds_accepted": 0, "angle_from_the_leaving_atom": 83}, {"atoms": "Zr6–O9", "group": "OH", "length_ang": 1.975, "bond_order": 0.94, "charge": -0.82, "hydrogen_bonds_accepted": 0, "angle_from_the_leaving_atom": 171}, {"atoms": "Zr6–F10", "group": "F", "length_ang": 2.024, "bond_order": 0.61, "charge": -0.62, "hydrogen_bonds_accepted": 0, "angle_from_the_leaving_atom": 80}, {"atoms": "Zr6–F11", "group": "F", "length_ang": 1.993, "bond_order": 0.68, "charge": -0.58, "hydrogen_bonds_accepted": 0, "angle_from_the_leaving_atom": 91}], "other_changing_bonds": [{"atoms": "O4–H25", "length_ang": 1.461, "bond_order": 0.23}, {"atoms": "O5–H21", "length_ang": 1.263, "bond_order": 0.37}, {"atoms": "O12–H21", "length_ang": 1.17, "bond_order": 0.46}, {"atoms": "O12–H25", "length_ang": 1.056, "bond_order": 0.6}]}, {"point": "intermediate 4", "what": "an intermediate with the bond whole, and a new group other than water on the metal", "molecules": "Zr₂H₁₂O₉F₂ + H₂O", "free_energy_at_25_C_kJ_per_mol": {"ωB97M-V": -140.2, "PBE0-D3(BJ)": -107.5, "r²SCAN-D4": -132.9, "LC-ωPBE-D3(BJ)": -133.9, "ωB97M-V in C-PCM": -172.8}, "energy_without_thermal_terms_by_ωB97M-V_kJ_per_mol": -223.6, "centre": "Zr6", "centre's_charge": 1.8, "centre's_neighbours": [{"atoms": "Zr6–O5", "group": "OH₂(Zr), which leaves", "length_ang": 2.502, "bond_order": 0.19, "charge": -0.69, "hydrogen_bonds_accepted": 0}, {"atoms": "Zr6–O7", "group": "OH", "length_ang": 2.086, "bond_order": 0.62, "charge": -0.86, "hydrogen_bonds_accepted": 1, "angle_from_the_leaving_atom": 82}, {"atoms": "Zr6–O8", "group": "OH", "length_ang": 1.982, "bond_order": 0.92, "charge": -0.83, "hydrogen_bonds_accepted": 0, "angle_from_the_leaving_atom": 175}, {"atoms": "Zr6–O9", "group": "OH", "length_ang": 2.077, "bond_order": 0.64, "charge": -0.85, "hydrogen_bonds_accepted": 1, "angle_from_the_leaving_atom": 78}, {"atoms": "Zr6–F10", "group": "F", "length_ang": 2.018, "bond_order": 0.62, "charge": -0.61, "hydrogen_bonds_accepted": 0, "angle_from_the_leaving_atom": 79}, {"atoms": "Zr6–F11", "group": "F", "length_ang": 2.067, "bond_order": 0.53, "charge": -0.61, "hydrogen_bonds_accepted": 1, "angle_from_the_leaving_atom": 84}]}, {"point": "saddle 5", "what": "Between the two ends of its descents, Zr6–O5 breaks.", "unstable_mode_per_cm": "116i", "that_mode_mostly_changes": ["O5–Zr6"], "free_energy_at_25_C_kJ_per_mol": {"ωB97M-V": -132.9, "PBE0-D3(BJ)": -103.5, "r²SCAN-D4": -126.3, "LC-ωPBE-D3(BJ)": -128.2, "ωB97M-V in C-PCM": -165.4}, "energy_without_thermal_terms_by_ωB97M-V_kJ_per_mol": -213.7, "centre": "Zr6", "centre's_charge": 1.85, "centre's_neighbours": [{"atoms": "Zr6–O5", "group": "OH₂(Zr), which leaves", "length_ang": 3.061, "bond_order": 0.06, "charge": -0.7, "hydrogen_bonds_accepted": 0}, {"atoms": "Zr6–O7", "group": "OH", "length_ang": 2.055, "bond_order": 0.68, "charge": -0.85, "hydrogen_bonds_accepted": 1, "angle_from_the_leaving_atom": 76}, {"atoms": "Zr6–O8", "group": "OH", "length_ang": 1.973, "bond_order": 0.93, "charge": -0.83, "hydrogen_bonds_accepted": 0, "angle_from_the_leaving_atom": 172}, {"atoms": "Zr6–O9", "group": "OH", "length_ang": 2.079, "bond_order": 0.64, "charge": -0.86, "hydrogen_bonds_accepted": 1, "angle_from_the_leaving_atom": 81}, {"atoms": "Zr6–F10", "group": "F", "length_ang": 2.015, "bond_order": 0.61, "charge": -0.6, "hydrogen_bonds_accepted": 1, "angle_from_the_leaving_atom": 61}, {"atoms": "Zr6–F11", "group": "F", "length_ang": 2.056, "bond_order": 0.55, "charge": -0.6, "hydrogen_bonds_accepted": 1, "angle_from_the_leaving_atom": 81}]}, {"point": "the products' complex", "molecules": "ZrH₈O₆ + ZrH₆O₄F₂", "free_energy_at_25_C_kJ_per_mol": {"ωB97M-V": -163.6, "PBE0-D3(BJ)": -127.9, "r²SCAN-D4": -153.4, "LC-ωPBE-D3(BJ)": -159.3, "ωB97M-V in C-PCM": -214.6}, "energy_without_thermal_terms_by_ωB97M-V_kJ_per_mol": -238.6, "centre": "Zr6", "centre's_charge": 1.8, "centre's_neighbours": [{"atoms": "Zr6–O5", "group": "OH₂(Zr), which leaves", "length_ang": 4.106, "bond_order": 0, "charge": -0.74, "hydrogen_bonds_accepted": 0}, {"atoms": "Zr6–O7", "group": "OH₂", "length_ang": 2.234, "bond_order": 0.38, "charge": -0.73, "hydrogen_bonds_accepted": 0}, {"atoms": "Zr6–O8", "group": "OH", "length_ang": 2.078, "bond_order": 0.64, "charge": -0.86, "hydrogen_bonds_accepted": 1}, {"atoms": "Zr6–O9", "group": "OH₂", "length_ang": 2.271, "bond_order": 0.34, "charge": -0.74, "hydrogen_bonds_accepted": 0}, {"atoms": "Zr6–F10", "group": "F", "length_ang": 2.019, "bond_order": 0.62, "charge": -0.61, "hydrogen_bonds_accepted": 0}, {"atoms": "Zr6–F11", "group": "F", "length_ang": 1.995, "bond_order": 0.66, "charge": -0.59, "hydrogen_bonds_accepted": 0}, {"atoms": "Zr6–O12", "group": "OH", "length_ang": 1.991, "bond_order": 0.89, "charge": -0.85, "hydrogen_bonds_accepted": 0}]}], "barrier": {"at_25_C_kJ_per_mol": {"ωB97M-V": 56.4, "PBE0-D3(BJ)": 48.1, "r²SCAN-D4": 45.8, "LC-ωPBE-D3(BJ)": 51.8, "ωB97M-V in C-PCM": 66.5}, "range_over_the_methods_kJ_per_mol": 20.7, "that_range_as_percent_of_ωB97M-V's_barrier": 37, "by_ωB97M-V_it_runs": "from intermediate 3 to saddle 4", "its_parts_by_ωB97M-V_kJ_per_mol": {"energy_in_a_vacuum": 72.4, "the_continuum": -10.1, "zero_point_energy": -9.7, "thermal_enthalpy": -3.8, "minus_T_times_entropy": 7.6}, "the_same_rise_by_the_structures'_B3LYP-D4_kJ_per_mol": 53.3}, "rates": [{"celsius": 25, "barrier_by_ωB97M-V_kJ_per_mol": 56.4, "log10_of_the_rate_per_second_with_1_mol_per_L_of_etchant_with_its_parts_together": {"ωB97M-V": 2.9, "PBE0-D3(BJ)": 4.4, "r²SCAN-D4": 4.8, "LC-ωPBE-D3(BJ)": 3.7, "ωB97M-V in C-PCM": 1.1}}, {"celsius": 80, "barrier_by_ωB97M-V_kJ_per_mol": 57.8, "log10_of_the_rate_per_second_with_1_mol_per_L_of_etchant_with_its_parts_together": {"ωB97M-V": 4.3, "PBE0-D3(BJ)": 5.5, "r²SCAN-D4": 6.0, "LC-ωPBE-D3(BJ)": 5.0, "ωB97M-V in C-PCM": 3.0}}], "another_path": {"mechanism": "binding first: the metal takes a new group, beside its waters or in place of one, and the bond breaks afterwards", "points": ["the reactants' complex", {"point": "saddle 6", "what": "Between the two ends of its descents, Zr6–F11 forms and H15 moves from F11 to O5.", "unstable_mode_per_cm": "416i", "that_mode_mostly_changes": ["F11–H15", "O5–H15"], "free_energy_at_25_C_kJ_per_mol": {"ωB97M-V": -60.5, "PBE0-D3(BJ)": -39.1, "r²SCAN-D4": -60.4, "LC-ωPBE-D3(BJ)": -60.7, "ωB97M-V in C-PCM": -96.6}, "energy_without_thermal_terms_by_ωB97M-V_kJ_per_mol": -128.1, "centre": "Zr6", "centre's_charge": 1.78, "centre's_neighbours": [{"atoms": "Zr6–O5", "group": "OH(Zr), which leaves", "length_ang": 2.051, "bond_order": 0.65, "charge": -0.83, "hydrogen_bonds_accepted": 0}, {"atoms": "Zr6–O7", "group": "OH", "length_ang": 1.985, "bond_order": 0.91, "charge": -0.83, "hydrogen_bonds_accepted": 0, "angle_from_the_leaving_atom": 138}, {"atoms": "Zr6–O8", "group": "OH", "length_ang": 2.016, "bond_order": 0.79, "charge": -0.83, "hydrogen_bonds_accepted": 1, "angle_from_the_leaving_atom": 106}, {"atoms": "Zr6–O9", "group": "OH", "length_ang": 2.051, "bond_order": 0.71, "charge": -0.83, "hydrogen_bonds_accepted": 1, "angle_from_the_leaving_atom": 87}, {"atoms": "Zr6–F11", "group": "F", "length_ang": 2.832, "bond_order": 0.1, "charge": -0.66, "hydrogen_bonds_accepted": 1, "angle_from_the_leaving_atom": 54}, {"atoms": "Zr6–O12", "group": "OH₂", "length_ang": 2.264, "bond_order": 0.35, "charge": -0.74, "hydrogen_bonds_accepted": 0, "angle_from_the_leaving_atom": 80}], "other_changing_bonds": [{"atoms": "O5–H15", "length_ang": 1.183, "bond_order": 0.43}, {"atoms": "F11–H15", "length_ang": 1.167, "bond_order": 0.37}]}, "intermediate 2", "saddle 3", "intermediate 3", "saddle 4", "intermediate 4", "saddle 5", "the products' complex"], "barrier_at_25_C_kJ_per_mol": {"ωB97M-V": 56.4, "PBE0-D3(BJ)": 48.1, "r²SCAN-D4": 45.8, "LC-ωPBE-D3(BJ)": 51.8, "ωB97M-V in C-PCM": 66.5}}, "other_minima": [{"point": "intermediate 5", "what": "an intermediate with the bond whole, and a new group other than water on the metal", "molecules": "Zr₂H₁₂O₉F₂ + H₂O", "free_energy_at_25_C_kJ_per_mol": {"ωB97M-V": -177.2, "PBE0-D3(BJ)": -142.6, "r²SCAN-D4": -167.5, "LC-ωPBE-D3(BJ)": -169.7, "ωB97M-V in C-PCM": -227.3}, "energy_without_thermal_terms_by_ωB97M-V_kJ_per_mol": -265.0, "centre": "Zr6", "centre's_charge": 1.78, "centre's_neighbours": [{"atoms": "Zr6–O5", "group": "O(Zr), which leaves", "length_ang": 1.993, "bond_order": 0.85, "charge": -0.83, "hydrogen_bonds_accepted": 0}, {"atoms": "Zr6–O7", "group": "OH", "length_ang": 2.032, "bond_order": 0.76, "charge": -0.84, "hydrogen_bonds_accepted": 1, "angle_from_the_leaving_atom": 96}, {"atoms": "Zr6–O8", "group": "OH₂", "length_ang": 2.317, "bond_order": 0.31, "charge": -0.73, "hydrogen_bonds_accepted": 0, "angle_from_the_leaving_atom": 82}, {"atoms": "Zr6–O9", "group": "OH₂", "length_ang": 2.279, "bond_order": 0.34, "charge": -0.74, "hydrogen_bonds_accepted": 0, "angle_from_the_leaving_atom": 86}, {"atoms": "Zr6–F10", "group": "F", "length_ang": 2.032, "bond_order": 0.59, "charge": -0.63, "hydrogen_bonds_accepted": 0, "angle_from_the_leaving_atom": 159}, {"atoms": "Zr6–F11", "group": "F", "length_ang": 1.998, "bond_order": 0.67, "charge": -0.59, "hydrogen_bonds_accepted": 0, "angle_from_the_leaving_atom": 99}]}], "ways_into_side_wells": [{"from": "intermediate 3", "to": "intermediate 5", "point": "saddle 7", "what": "Between the two ends of its descents, H15 moves from O12 to O1 and H21 moves from O5 to O12.", "unstable_mode_per_cm": "942i", "that_mode_mostly_changes": ["O12–H21", "O5–H21", "O12–H15", "O1–H15"], "free_energy_at_25_C_kJ_per_mol": {"ωB97M-V": -143.7, "PBE0-D3(BJ)": -116.3, "r²SCAN-D4": -146.1, "LC-ωPBE-D3(BJ)": -143.9, "ωB97M-V in C-PCM": -189.1}, "energy_without_thermal_terms_by_ωB97M-V_kJ_per_mol": -212.4, "centre": "Zr6", "centre's_charge": 1.8, "centre's_neighbours": [{"atoms": "Zr6–O5", "group": "OH(Zr), which leaves", "length_ang": 2.069, "bond_order": 0.64, "charge": -0.85, "hydrogen_bonds_accepted": 0}, {"atoms": "Zr6–O7", "group": "OH", "length_ang": 1.98, "bond_order": 0.91, "charge": -0.84, "hydrogen_bonds_accepted": 0, "angle_from_the_leaving_atom": 97}, {"atoms": "Zr6–O8", "group": "OH₂", "length_ang": 2.274, "bond_order": 0.34, "charge": -0.73, "hydrogen_bonds_accepted": 0, "angle_from_the_leaving_atom": 84}, {"atoms": "Zr6–O9", "group": "OH₂", "length_ang": 2.294, "bond_order": 0.32, "charge": -0.73, "hydrogen_bonds_accepted": 0, "angle_from_the_leaving_atom": 83}, {"atoms": "Zr6–F10", "group": "F", "length_ang": 1.99, "bond_order": 0.68, "charge": -0.58, "hydrogen_bonds_accepted": 0, "angle_from_the_leaving_atom": 98}, {"atoms": "Zr6–F11", "group": "F", "length_ang": 2.019, "bond_order": 0.62, "charge": -0.61, "hydrogen_bonds_accepted": 0, "angle_from_the_leaving_atom": 158}], "other_changing_bonds": [{"atoms": "O1–H15", "length_ang": 1.127, "bond_order": 0.51}, {"atoms": "O5–H21", "length_ang": 1.141, "bond_order": 0.48}, {"atoms": "O12–H15", "length_ang": 1.312, "bond_order": 0.34}, {"atoms": "O12–H21", "length_ang": 1.305, "bond_order": 0.35}]}], "net_reaction": {"about": "That bond's reaction with the neutral reagent, between separate molecules in the continuum with no explicit water, each at 1 mol/L but for water, which is pure. Against eight measured equilibria, ωB97M-V's net reactions are 28 kJ/mol (109%) too favourable for the four in which HF replaces a borate's OH, and 6 (47%) off on average for the rest. Against the NBS tables (Wagman et al., J. Phys. Chem. Ref. Data 11, Suppl. 2, 1982), ωB97M-V in SMD hydrates a lone HF 14 kJ/mol (43%) too weakly, and a water 4 kJ/mol (16%) too strongly, which by itself makes the side with HF too high.", "smiles": "F + [OH][Zr]([OH])([OH])[O][Zr]([OH])([OH])[OH] >> [OH][Zr]([OH])([OH])[F] + [OH][Zr]([OH])([OH])[OH]", "free_energy_at_25_C_kJ_per_mol": {"ωB97M-V": -51.7, "PBE0-D3(BJ)": -47.3, "r²SCAN-D4": -50.2, "LC-ωPBE-D3(BJ)": -54.2, "CCSD(T)": -39.8, "ωB97M-V in C-PCM": -50.4}, "energy_without_thermal_terms_by_ωB97M-V_kJ_per_mol": -27.8}, "other_saddles_or_held_points": {"about": "These are the structures' own B3LYP-D4 energies, with no thermal terms, above the reactants' complex. None is on the paths above.", "list": [{"between": ["the products' complex", "intermediate 3"], "is_a_saddle": true, "energy_kJ_per_mol": -30.6, "changing_bonds_ang": ["O–Zr 3.16"]}, {"between": ["intermediate 5", "intermediate 1"], "is_a_saddle": true, "energy_kJ_per_mol": -24.9, "changing_bonds_ang": ["Zr–F 3.08"]}, {"between": ["intermediate 3", "intermediate 1"], "is_a_saddle": true, "energy_kJ_per_mol": -1.1, "changing_bonds_ang": ["O–H 1.16", "Zr–F 2.85", "F–H 1.19"]}]}, "starts_in_the_search": 9095, "doubts": ["Some of these results are doubtful; see the notes after them."], "series": ["M(OH)₃–OM(OH)₃, in which what changes is the element M", "Zr(OH)₃–OZr(OH)₃ with each etchant"], "structures_ang": {"the separate cluster": ["O -2.193 0.197 0.410", "Zr -0.830 1.626 0.613", "O -0.705 2.315 2.484", "O -1.152 3.175 -0.607", "O 0.803 0.642 0.095", "Zr 1.154 -1.198 -0.498", "O -0.678 -2.026 -0.481", "O 2.355 -2.143 0.782", "O 2.017 -1.304 -2.283", "H -1.859 -0.671 0.086", "H -0.730 1.782 3.292", "H -1.416 3.128 -1.537", "H -1.011 -2.685 -1.108", "H 2.250 -2.194 1.743", "H 1.997 -0.644 -2.992"], "the reactants' complex": ["O -1.416 0.676 2.969", "Zr -0.369 -0.047 1.478", "O 1.092 -0.964 2.940", "O 1.039 -1.272 0.185", "O -1.016 0.866 -0.136", "Zr -0.252 1.265 -1.944", "O -0.912 2.417 -3.435", "O 1.158 -0.149 -2.309", "O 1.087 2.527 -1.017", "F -2.200 -2.250 -1.106", "F 2.962 -1.887 1.686", "O -1.827 -0.257 -2.584", "O 1.209 1.582 1.409", "O -1.634 -1.798 1.183", "H 1.963 -1.362 2.525", "H -2.412 -1.931 1.745", "H 1.064 -0.780 -3.039", "H -1.982 -1.082 -2.007", "H 1.210 -0.961 -0.741", "H 1.312 -0.513 3.770", "H -1.911 -0.524 -3.512", "H 1.291 2.020 0.496", "H 1.903 -1.560 0.625", "H -1.599 0.663 3.917", "H -1.741 2.901 -3.553", "H 2.104 1.401 1.736", "H -1.904 -2.026 0.167", "H 1.781 3.045 -1.448"], "saddle 1": ["O -0.218 -2.766 -0.307", "Zr 0.951 -0.920 -0.693", "O 1.041 -0.851 1.409", "O 1.366 -1.622 -2.519", "O -0.626 0.180 -0.934", "Zr -1.569 1.800 -0.201", "O -2.769 2.632 -1.548", "O 3.102 -1.756 -0.265", "O 0.246 2.791 -0.436", "F -2.330 -2.217 0.764", "F -0.178 0.805 2.575", "O -2.921 0.188 0.614", "O -1.987 2.744 1.536", "O 2.043 1.026 -0.827", "H -1.139 -2.569 0.161", "H 0.377 0.046 2.074", "H 3.752 -1.849 -0.980", "H -2.799 2.401 -2.488", "H 3.598 -1.501 0.529", "H 1.481 -1.489 1.988", "H -3.466 0.397 1.387", "H -2.671 -0.808 0.671", "H 1.960 -2.313 -2.844", "H -0.398 -3.326 -1.078", "H 1.418 1.823 -0.643", "H -1.581 2.389 2.342", "H 2.873 1.167 -0.346", "H 0.444 3.599 0.057"], "intermediate 1": ["O 0.248 2.364 0.696", "Zr -1.605 1.084 0.601", "O -1.880 2.241 2.643", "O -0.269 -0.121 1.984", "O -1.031 -0.125 -0.838", "Zr 0.140 -1.646 -1.320", "O 1.672 -3.418 -1.724", "O 0.160 -1.578 -3.338", "O 0.923 -1.909 0.589", "F -1.259 -3.075 -1.143", "F 2.420 1.325 0.274", "O 1.978 -0.323 -1.516", "O -2.406 2.620 -0.422", "O -3.298 0.181 1.173", "H 1.182 1.936 0.526", "H -2.284 1.762 3.384", "H 0.863 -1.727 -3.985", "H 2.096 -3.469 -2.596", "H 0.284 -0.840 1.510", "H -1.099 2.689 3.009", "H 2.090 0.131 -2.364", "H 0.228 3.216 0.236", "H 0.308 0.330 2.618", "H 2.184 0.361 -0.775", "H 2.372 -3.592 -1.075", "H -1.948 3.352 -0.856", "H -3.913 0.342 1.901", "H 1.843 -2.113 0.807"], "saddle 2": ["O -0.039 2.156 0.401", "Zr -0.704 0.505 1.872", "O -2.424 0.268 0.790", "O 1.463 0.954 2.665", "O 0.453 -0.746 0.552", "Zr 0.600 -0.926 -1.478", "O -1.727 -0.791 -1.499", "O 0.511 1.068 -1.901", "O 0.246 -1.024 -3.791", "F 0.994 -2.684 1.837", "F 0.189 -2.866 -1.767", "O 2.578 -1.205 -1.622", "O -0.793 -1.070 3.107", "O -1.244 1.967 3.099", "H -0.652 2.902 0.316", "H -3.082 0.973 0.704", "H 0.163 1.832 -0.534", "H -2.207 -1.623 -1.629", "H 0.106 1.515 -2.657", "H -2.082 -0.387 -0.643", "H 0.744 -1.651 1.110", "H 3.268 -0.529 -1.664", "H 1.674 1.875 2.887", "H 2.191 0.641 2.103", "H -0.222 -1.831 2.861", "H 0.579 -0.299 -4.345", "H -1.031 2.822 3.493", "H 0.447 -1.846 -4.267"], "intermediate 2": ["O -1.136 0.476 3.278", "Zr 0.158 -0.311 2.007", "O 1.443 -1.065 3.302", "O 1.600 -1.117 0.439", "O -0.885 0.425 0.279", "Zr -0.332 1.148 -1.717", "O -0.215 1.731 -3.636", "O 1.116 -0.345 -1.940", "O 1.003 2.362 -0.730", "F -1.751 -2.521 -0.670", "F -2.004 2.274 -1.485", "O -1.787 -0.555 -2.234", "O 1.314 1.568 1.696", "O -0.949 -2.134 1.567", "H -1.836 0.500 0.455", "H -1.303 -2.318 0.574", "H 0.949 -1.116 -2.501", "H -1.773 -1.363 -1.612", "H 1.458 -0.840 -0.539", "H 2.290 -1.517 3.396", "H -1.754 -0.898 -3.141", "H 1.265 1.941 0.742", "H 2.546 -1.022 0.629", "H -1.924 1.033 3.246", "H -0.823 2.263 -4.167", "H 2.244 1.587 1.972", "H -0.666 -2.975 1.955", "H 1.755 2.791 -1.163"], "saddle 3": ["O -0.363 -2.461 0.781", "Zr -1.389 -0.748 1.267", "O -2.013 1.383 0.954", "O -0.984 -0.597 3.219", "O 0.497 0.289 0.776", "Zr 1.533 0.673 -1.052", "O 1.638 -1.653 -0.742", "O 1.958 2.616 -1.273", "O 0.133 0.206 -2.443", "F -0.595 2.532 -0.634", "F 3.108 0.190 -2.178", "O 3.241 0.648 0.599", "O -1.860 -0.779 -1.026", "O -3.280 -1.313 1.454", "H 0.892 -2.048 -0.192", "H -0.218 0.870 -3.055", "H -2.662 -0.288 -1.260", "H 1.743 -2.215 -1.524", "H 1.142 3.111 -1.049", "H -2.945 1.565 0.762", "H 0.684 0.960 1.453", "H 3.219 -0.104 1.214", "H -0.136 -0.501 3.674", "H 4.160 0.712 0.291", "H -0.829 -3.213 0.387", "H -1.138 -0.424 -1.627", "H -4.116 -1.323 0.972", "H -1.420 1.915 0.252"], "intermediate 3": ["O 0.579 3.111 0.960", "Zr 0.499 1.157 1.411", "O 0.191 -1.109 1.702", "O -1.780 1.079 1.576", "O -0.092 0.715 -0.635", "Zr 0.416 -0.820 -2.080", "O -1.591 -1.083 -2.264", "O 2.582 -0.237 -1.508", "O 0.767 -2.181 -0.562", "F 0.738 0.624 -3.456", "F 0.962 -2.164 -3.463", "O -3.031 -0.594 -0.033", "O 2.418 0.593 0.970", "O 0.501 1.353 3.382", "H 0.604 3.505 0.078", "H 0.395 -1.608 0.837", "H 2.608 0.084 -0.548", "H -2.006 -1.683 -2.900", "H 2.982 0.467 -2.041", "H -0.697 -1.385 1.978", "H -3.909 -0.290 -0.308", "H -2.532 -0.769 -0.878", "H -2.163 0.975 2.461", "H -0.786 1.312 -0.956", "H -2.278 0.455 0.962", "H 2.937 0.033 1.565", "H 0.076 1.108 4.213", "H 1.610 -2.647 -0.466"], "saddle 4": ["O 1.761 1.041 -2.289", "Zr 0.859 1.611 -0.602", "O -0.516 1.607 1.207", "O -0.942 2.437 -1.392", "O -0.297 -0.483 -0.816", "Zr -0.440 -2.307 0.584", "O -0.860 -0.801 1.944", "O 1.736 -1.809 0.980", "O -0.270 -3.822 1.841", "F 0.296 -3.196 -1.079", "F -2.323 -2.635 0.018", "O -2.454 0.471 -1.350", "O 2.129 0.707 0.772", "O 1.679 3.424 -0.379", "H 1.673 0.262 -2.854", "H -0.687 0.663 1.574", "H 2.420 -2.296 0.495", "H -0.825 -0.966 2.897", "H 1.953 -0.810 0.892", "H -1.386 2.011 1.060", "H -1.475 -0.103 -1.068", "H -3.042 0.481 -0.576", "H -0.876 2.893 -2.245", "H 0.015 -0.862 -1.655", "H -1.984 1.414 -1.409", "H 2.179 1.036 1.682", "H 1.328 4.271 -0.687", "H 0.346 -4.242 2.454"], "intermediate 4": ["O -2.065 0.094 -0.696", "Zr -0.702 -1.551 -1.363", "O -1.124 -2.090 0.785", "O -2.240 -2.444 -2.264", "O 0.971 -0.294 -0.068", "Zr 0.582 1.422 1.711", "O -0.874 2.055 0.357", "O 0.310 2.663 3.231", "O -0.671 -0.118 2.320", "F 2.249 0.514 2.397", "F 1.854 2.579 0.563", "O 2.219 1.292 -1.755", "O 0.009 -0.392 -2.822", "O 0.574 -3.083 -1.365", "H -2.812 -0.144 -0.125", "H -0.665 -2.874 1.125", "H 2.235 1.961 -1.033", "H -0.658 2.705 -0.327", "H -0.372 3.339 3.356", "H -0.967 -1.329 1.464", "H 1.551 -0.964 0.335", "H 3.147 1.124 -1.984", "H -3.033 -2.002 -2.602", "H -1.614 0.925 -0.270", "H 1.544 0.180 -0.746", "H 0.708 0.278 -2.737", "H 0.897 -3.699 -0.694", "H -1.053 -0.150 3.208"], "saddle 5": ["O -1.868 0.076 -0.790", "Zr -0.595 -1.692 -1.385", "O -0.845 -2.072 0.828", "O -2.334 -2.473 -2.006", "O 1.021 -0.365 -0.480", "Zr 0.517 1.499 1.896", "O -0.898 2.072 0.521", "O 0.430 2.596 3.534", "O -0.764 -0.057 2.406", "F 1.995 0.136 2.027", "F 1.829 2.668 0.828", "O 2.214 1.677 -1.636", "O 0.034 -0.860 -3.095", "O 0.472 -3.381 -1.380", "H -2.768 -0.084 -0.469", "H -0.316 -2.783 1.220", "H 2.206 2.179 -0.789", "H -0.692 2.793 -0.093", "H -0.083 3.405 3.680", "H -0.816 -1.280 1.480", "H 1.590 -0.646 0.258", "H 3.150 1.560 -1.861", "H -3.175 -2.021 -2.159", "H -1.499 0.873 -0.271", "H 1.517 0.335 -0.998", "H 0.767 -0.240 -3.217", "H 0.586 -4.067 -0.708", "H -1.675 0.156 2.657"], "the products' complex": ["O -0.912 1.425 -3.210", "Zr -0.210 1.828 -0.997", "O 1.258 2.787 -1.991", "O -1.461 3.387 -0.785", "O 1.147 0.003 -1.282", "Zr 0.265 -2.244 2.040", "O -1.453 -0.919 1.508", "O 0.667 -2.169 0.002", "O 1.366 -0.258 2.092", "F -0.470 -1.874 3.883", "F 2.034 -2.890 2.699", "O -0.648 -4.005 1.865", "O -1.634 0.348 -0.701", "O 0.507 1.859 0.929", "H -1.322 0.580 -3.455", "H 1.030 0.592 1.634", "H -1.915 -0.409 2.190", "H -1.534 -0.406 0.620", "H 0.279 -2.821 -0.599", "H 1.688 2.615 -2.839", "H 2.334 -0.238 2.067", "H -0.746 -4.661 1.163", "H -1.279 4.317 -0.976", "H 2.106 0.121 -1.349", "H -0.296 1.645 -3.927", "H -1.970 -0.263 -1.371", "H 0.195 2.518 1.566", "H 0.976 -0.869 -0.777"], "saddle 6": ["O -1.213 0.637 3.139", "Zr 0.062 -0.245 1.898", "O 1.304 -0.996 3.257", "O 1.577 -1.307 0.454", "O -0.764 0.449 0.132", "Zr -0.030 0.902 -1.729", "O -0.627 1.889 -3.346", "O 1.491 -0.377 -2.065", "O 1.132 2.328 -0.824", "F -1.803 -2.599 -0.690", "F -2.328 2.024 -0.512", "O -1.507 -0.719 -2.291", "O 1.391 1.537 1.624", "O -1.113 -2.056 1.560", "H -1.652 1.219 -0.003", "H -1.416 -2.313 0.576", "H 1.453 -1.046 -2.765", "H -1.638 -1.513 -1.656", "H 1.650 -1.055 -0.507", "H 2.167 -1.415 3.363", "H -1.582 -1.042 -3.202", "H 1.391 1.935 0.687", "H 2.481 -1.406 0.789", "H -2.006 1.152 2.933", "H -1.456 2.339 -3.561", "H 2.307 1.504 1.938", "H -0.904 -2.870 2.043", "H 1.630 3.043 -1.244"], "intermediate 5": ["O -0.268 1.818 -0.183", "Zr 0.966 0.371 -1.079", "O -0.349 0.171 -2.653", "O 1.974 2.388 -1.795", "O 0.233 -1.212 -0.168", "Zr -1.504 -1.874 0.549", "O -0.865 -2.078 2.467", "O -2.214 -1.360 -1.596", "O -1.988 0.312 0.972", "F -3.510 -2.002 0.851", "F -1.364 -3.785 -0.018", "O 1.014 -0.196 3.026", "O 2.663 -0.359 -1.911", "O 2.231 0.710 0.846", "H 0.338 -0.904 2.847", "H -1.587 -0.742 -2.090", "H -3.116 -1.044 -1.753", "H 1.636 -0.590 3.657", "H 2.614 2.401 -2.524", "H -0.620 0.886 -3.246", "H -2.892 0.622 0.817", "H 1.784 0.378 1.681", "H 1.459 3.208 -1.861", "H 0.086 2.521 0.381", "H -1.434 -2.271 3.226", "H 3.543 0.023 -2.022", "H 2.518 1.618 1.032", "H -1.349 0.990 0.546"], "saddle 7": ["O 1.365 -0.689 2.206", "Zr -0.637 -0.607 1.268", "O -1.132 1.356 1.508", "O -2.237 -1.157 0.107", "O 0.585 -0.053 -0.387", "Zr 0.332 1.062 -2.112", "O 2.059 2.029 -2.049", "O -0.603 2.576 -0.696", "O -1.751 0.101 -2.111", "F 0.895 -0.328 -3.421", "F -0.611 2.219 -3.471", "O 2.853 -0.595 0.305", "O -1.286 -1.293 3.031", "O 0.024 -2.817 0.725", "H 2.183 -0.671 1.430", "H -1.718 1.711 2.191", "H -1.336 3.125 -1.014", "H 2.485 2.781 -1.620", "H -2.031 -0.415 -1.287", "H -0.874 2.196 0.206", "H 1.685 -0.267 -0.176", "H 0.966 -3.013 0.858", "H -2.550 -2.064 -0.016", "H 1.560 -1.344 2.891", "H 3.402 0.203 0.322", "H -0.943 -1.578 3.887", "H -0.176 -3.102 -0.181", "H -2.510 0.632 -2.394"]}, "notes_on_the_results": {"doubts": ["For saddle 2: the surface is so flat that the vibrations don't confirm it as a saddle."]}, "run_times": ["search by a learned potential (OrbMol-v2) plus a model of solvation (28 atoms): 867 s on 32 vCPUs (AMD EPYC).", "convergence of saddles, with the descents to their ends, by B3LYP-D4 in C-PCM water, in PySCF, 18 runs (28 atoms): 540 to 1,726 s each on 16 vCPUs (AMD EPYC, Intel Xeon).", "relaxation of the lowest candidates by B3LYP-D4 in C-PCM water, in PySCF, 9 runs (28 atoms): 64 to 1,034 s each on 16 vCPUs (AMD EPYC, Intel Xeon).", "search by a learned potential (OrbMol-v2) plus a model of solvation, 5 runs (13 to 28 atoms): 159 to 2,516 s each on 16 vCPUs (AMD EPYC).", "vibrations by B3LYP-D4 in C-PCM water, in PySCF, 17 runs (28 atoms): 753 to 1,284 s each on 32 vCPUs (AMD EPYC, Intel Xeon).", "def2-TZVPD single points in PySCF, in four functionals in SMD water, and in ωB97M-V also in C-PCM and a vacuum, 22 runs (28 atoms): 862 to 1,341 s each on 8 vCPUs (AMD EPYC, Intel Xeon).", "relaxation of the lowest candidates by B3LYP-D4 in C-PCM water, in PySCF (15 atoms): 233 s on 8 vCPUs (AMD EPYC).", "vibrations by B3LYP-D4 in C-PCM water, in PySCF (15 atoms): 340 s on 16 vCPUs (AMD EPYC).", "relaxation of the lowest candidates by B3LYP-D4 in C-PCM water, in PySCF, 5 runs (2 to 13 atoms): 12 to 136 s each on 4 vCPUs (AMD EPYC).", "vibrations by B3LYP-D4 in C-PCM water, in PySCF, 5 runs (2 to 13 atoms): 7 to 180 s each on 4 vCPUs (AMD EPYC).", "def2-TZVPD single points in PySCF, in four functionals in SMD water, and in ωB97M-V also in C-PCM and a vacuum, 6 runs (2 to 15 atoms): 11 to 511 s each on 4 vCPUs (AMD EPYC).", "search by a learned potential (OrbMol-v2) plus a model of solvation, 3 runs (2 to 9 atoms): 11 to 240 s each on 4 vCPUs (AMD EPYC)."]}